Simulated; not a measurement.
{"formula": "CoNi4Pt3", "space_group": "C2/m", "property": "Bader charges", "method": {"name": "r²SCAN, with Bader's analysis of the density", "program": "our DFT code", "known_error": "In our tests on over 100 crystals, our DFT code's and VASP's mean charges of an element differed by 0.01 e in the median, and by about 0.3 e at most, in perchlorates, where our DFT code's match a calculation with all the electrons."}, "notes": ["Sites are numbered by element in the order of the structure's list, and are given only where an element's atoms differ by 0.05 e or more.", "A Bader charge is not an oxidation state: in a salt it's usually smaller, and in an alloy it also counts how the atoms share the space.", "Our own script averages the atoms' charges, and gives any maximum of the density on a bond between two like atoms of a non-metal or metalloid to those atoms.", "Electrons between the atoms, as in an electride, count as an atom's unless the density has a maximum there.", "The values leave out spin–orbit coupling.", "The remaining notes are on the crystal's structure and ground state.", "r²SCAN puts the magnetic metals Cr, Fe and Co too low in energy beside many of their compounds, so one that has been made can seem unstable, most of all where that element is among its competing phases.", "r²SCAN can give a metal moments that are too large, or that the real one lacks, and can choose the wrong order."], "values": {"mean_charges_e": {"Co": 0.4, "Ni": 0.24, "Pt": -0.45}, "charges_of_unlike_sites_e": {"Ni1": 0.27, "Ni2": 0.21, "Pt1": -0.66, "Pt2": -0.34}, "mean_basin_volumes_Å3": {"Co": 10.5, "Ni": 10.8, "Pt": 16.1}}, "structure": {"cell": {"a": 16.758, "b": 2.663, "c": 4.59, "beta": 95.16}, "sites": [["Co", "2a", 0, 0, 0], ["Ni", "4i", 0.1219, 0, 0.3608], ["Ni", "4i", 0.3792, 0, 0.1147], ["Pt", "2d", 0, 0.5, 0.5], ["Pt", "4i", 0.2502, 0, 0.7496]], "relaxed_in": "r²SCAN", "starting_structure": "a calculated one from the Alexandria database"}, "ground_state": {"method": "r²SCAN", "program": "our DFT code", "energy_above_hull_meV_per_atom": 55, "magnetic_order": "ferromagnetic"}, "run_times": {"this_property": ["Our DFT code, r²SCAN single point with Bader charges (8 atoms, 960 k-points, spin-polarised): 2.2 min on 16 vCPUs (Intel Xeon)."]}}